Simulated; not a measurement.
{"formula": "Li5AlCl8", "space_group": "Cmmm", "property": "orbital make-up of the electronic states", "method": {"name": "r²SCAN, with Löwdin's projections of the states", "program": "our DFT code", "known_error": "In our tests on 61 crystals, our DFT code and VASP agreed within 0.05 eV on a centre and 1 point on a share nine times in ten, but another choice of orbitals often changes a share by 10 to 60% of itself, and typically moves a centre by 0.1 eV, or by 0.3 for an early metal's d and 0.7 for a metal's p."}, "notes": ["Our DFT code projects the states on free atoms' orbitals, made orthogonal by Löwdin's method, and our own script averages over energy, so counts and shares are approximate.", "A shell's centre is the mean energy of the middle 80% of its filled states, over all its element's atoms, and its marks are the means around their 10% and 90% points. Its count includes its share of the bonds, so a formally empty shell has one too.", "Energies are from the valence-band top, and states are counted down to −17 eV. A shell may have gaps between its marks, so its centre is a mean and needn't be a level. Weight in a distant band can pull a mark far out, and the centre too.", "The shares of the highest filled and the lowest empty state are means over any states that are degenerate with them. Those within 0.3 eV can differ, since a flatter band nearby can outweigh that state.", "The remaining notes are on the crystal's structure and ground state.", "The gap of a halide in r²SCAN is typically 25 to 35% too narrow, by our tests."], "caution": "Some of these results are doubtful; see the notes after them.", "values": {"filled_shells": {"Al 3p": {"electrons_per_atom": 1.6, "centre_eV": null, "lower_mark_eV": null, "upper_mark_eV": -2.5}, "Cl 3p": {"electrons_per_atom": 5.6, "centre_eV": -1.4, "lower_mark_eV": -3.1, "upper_mark_eV": -0.3}}, "shares_within_0.3_eV_of_the_valence_band_top_percent": {"Cl 3p": 99, "the rest": 1}, "shares_within_0.3_eV_of_the_conduction_band_bottom_percent": {"Cl 3p": 25, "the rest": 74}, "shares_of_the_highest_filled_state_percent": {"Cl 3p": 99, "the rest": 1}, "shares_of_the_lowest_empty_state_percent": {"Cl 3p": 20, "the rest": 80}}, "structure": {"cell": {"a": 7.234, "b": 10.156, "c": 7.214}, "sites": [["Li", "2a", 0, 0, 0], ["Li", "8m", 0.25, 0.25, 0.2333], ["Al", "2d", 0, 0, 0.5], ["Cl", "4i", 0, 0.2486, 0], ["Cl", "4j", 0, 0.2306, 0.5], ["Cl", "8o", 0.2277, 0, 0.2715]], "relaxed_in": "r²SCAN", "starting_structure": "a calculated one, made by putting other elements into a structure from the Materials Project or the Crystallography Open Database and relaxing it with the learned potential PET-OMat"}, "ground_state": {"method": "r²SCAN", "program": "our DFT code", "energy_above_hull_meV_per_atom": 8, "magnetic_order": "none"}, "notes_on_the_results": {"notes": ["Part of Al 3p lies far down, among the s bands, which pull its lower mark down to −14.0 eV, and can pull its centre too, which comes out at −7.79 eV, so neither is given as a value.", "The rest of the states lies in shells that aren't named, such as most elements' outer s, or in no orbital, as between the atoms. At the conduction-band bottom it is so large that the named shells are a poor description. Most metals' empty p shells aren't projected on, so their neighbours' counts and shares take in part of that weight."]}, "run_times": {"this_property": ["Our DFT code, r²SCAN single point with density of states (14 atoms, 100 k-points, 800-point k-mesh for the density of states): 13 s on 16 vCPUs (Intel Xeon)."]}}